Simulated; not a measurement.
{"formula": "SrAs2O4", "space_group": "C2", "property": "spontaneous polarisation and its reversal", "method": {"name": "r²SCAN+rVV10, by the Berry phase along a path from a relaxed non-polar structure, at 0 K", "program": "The DFT code, with our own scripts for that structure, the path, the branch and the barrier", "known_error": "No measurement tests this route's polarisation, but those of 22 ferroelectric phases were typically 28% from the measured ones in our tests."}, "notes": ["The polarisation by this route is the change from the reference, a non-polar structure halfway to the reversed crystal, on the one branch that the Berry phase follows over 6 points of a path from there to the crystal, which are interpolated and not relaxed. It is the charge that this route carries, and one that moves other atoms, or turns whole molecules, can give another size or the opposite sign.", "The reference was relaxed with its symmetry held, and is given with its own axes, origin and order of sites.", "The shifts of the crystal's sites run from the reference to the crystal, and are measured from the mean of the O atoms.", "The reference is the top of the path. Another route could be easier.", "The ideal field comes from the path's steepest slope of the energy against the polarisation, with the whole crystal turning over at once. Real crystals switch at far lower fields, by moving the walls between domains, if they don't break down first.", "Of five far references that were found, DFT was given only the two that a learned potential, PET-OMat, chose after relaxing each itself. No value here is the potential's.", "References were sought only in the crystal's primitive cell. An antipolar order that needs a larger cell wasn't tried, and could lie far lower, even below the crystal.", "The remaining notes are on the crystal's structure and ground state.", "The gap in r²SCAN+rVV10 is typically 20 to 30% too narrow, by our tests."], "caution": "Some of these results are doubtful; see the notes after them.", "values": {"spontaneous_polarisation_μC_per_cm2": null, "switching_barrier_upper_bound_meV_per_atom": 51.8, "polar_well_depth_upper_bound_meV_per_atom": 51.8, "ideal_switching_field_upper_bound_MV_per_cm": 16.4, "polarisation_by_this_route_μC_per_cm2": 46.3, "its_components_along_the_axes_μC_per_cm2": {"b": -46.3}, "quanta_between_branches_μC_per_cm2": {"b": 28.9}, "shifts_along_the_polarisation_Å": {"Sr": 0.18, "As1": 0.34, "As2": 0.33, "O1": -0.14, "O2": -0.13, "O3": 0.13, "O4": 0.14}, "reference_band_gap_eV": 4.01, "reference_energy_above_the_crystal_meV_per_atom": 51.8, "reference_structure": {"space_group": "C2/m", "cell": {"a": 17.892, "b": 4.121, "c": 6.496, "beta": 94.84}, "sites": [["Sr", "4i", 0.2469, 0, 0.249], ["As", "4i", 0.093, 0, 0.7893], ["As", "4i", 0.4069, 0, 0.5667], ["O", "4i", 0.1007, 0, 0.5108], ["O", "4i", 0.1853, 0, 0.8928], ["O", "4i", 0.3139, 0, 0.6197], ["O", "4i", 0.3963, 0, 0.2852]]}}, "structure": {"cell": {"a": 17.57, "b": 4.435, "c": 6.315, "beta": 93.12}, "sites": [["Sr", "4c", 0.2462, 0, 0.2501], ["As", "4c", 0.0954, 0.4641, 0.4253], ["As", "4c", 0.0915, 0.9651, 0.7835], ["O", "4c", 0.1049, 0.5706, 0.7074], ["O", "4c", 0.1067, 0.0702, 0.5047], ["O", "4c", 0.1821, 0.0103, 0.8969], ["O", "4c", 0.1896, 0.5083, 0.3677]], "relaxed_in": "r²SCAN+rVV10", "starting_structure": "a guess, made by putting other elements into another crystal's structure, and relaxing or resizing it with learned potentials"}, "ground_state": {"method": "r²SCAN+rVV10", "program": "dft", "energy_above_hull_meV_per_atom": 13, "magnetic_order": "none"}, "notes_on_the_results": {"notes": ["The polarisation is given as this route's and not as the crystal's, since the route breaks covalent bonds of As and O, and so doesn't show that a field could reverse the crystal.", "The path has a gap at every point that was calculated.", "The search went on to far references, which take a large shear, or a shift of over 1.2 Å for some atom or 0.56 Å as a root mean square. Their paths' values are printed only for comparison, since a real crystal may well not switch by so long a route.", "A far one, in space group Imma, lies 110 meV per atom above the crystal. Its unrelaxed path's barrier is 110 meV per atom, and it carries 46.3 μC/cm².", "A far one, in space group I222, lies 117 meV per atom above the crystal. Its unrelaxed path's barrier is 200 meV per atom, and it carries 75.2 μC/cm².", "The remaining notes are on the crystal's structure and ground state.", "Learned potentials relaxed some other structures of this formula and put them higher, and DFT didn't calculate them, so one may still be lower."]}, "run_times": {"this_property": ["r²SCAN+rVV10 relaxation, 6 runs (14 atoms): from 6 s (36 k-points, 2 steps) to 14 s (36 k-points, 11 steps) on 16 vCPUs (AMD EPYC), summing to 63 s.", "r²SCAN+rVV10 relaxation, 3 runs (14 atoms): from 14 s (48 k-points, 2 steps) to 57 s (36 k-points, 14 steps) on 4 vCPUs (AMD EPYC), summing to 1.7 min.", "r²SCAN+rVV10 single point with band energies, 4 runs (14 atoms): from 7 s (36 k-points, bands at 43 k-points) to 14 s (36 k-points, bands at 59 k-points) on 16 vCPUs (AMD EPYC), summing to 42 s.", "r²SCAN+rVV10 single point with band energies, 2 runs (14 atoms): 10 s (48 k-points, bands at 12 k-points) and 18 s (36 k-points, bands at 20 k-points) on 4 vCPUs (AMD EPYC).", "r²SCAN+rVV10 single point with Berry-phase polarisation, 25 runs (14 atoms): from 31 s (144 k-points) to 75 s (6×6×6 k-mesh) on 16 vCPUs, summing to 20 min.", "r²SCAN+rVV10 single point with Berry-phase polarisation (14 atoms, 6×6×6 k-mesh): 59 s on 4 vCPUs (AMD EPYC).", "The learned potential PET-OMat, screening of polarisation-switching paths (14 atoms, 5 paths): 17 s on 4 vCPUs (Intel Xeon).", "Together these used 6.1 vCPU-hours."]}}